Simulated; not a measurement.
{"step": "CHCHCHCHCH* → CHCHCHCCH* + H*", "face": "TaSi₂(10-12)", "about": "Part of a network of reactions for the thermal atomic layer deposition of TaSi2 on itself. The slab was cut from the crystal at rev-vdW-DF2's lattice (a = 4.800, c = 6.586 Å), and is 7.6 Å thick, with its lowest 52% of atoms held and Si outermost. In rev-vdW-DF2 it had the lowest surface energy of 24 endings of 6 low-index faces that aren't polar, each in its smallest cell, at chemical potentials midway between those of the film's equilibria with its two neighbouring solids. In rev-vdW-DF2's tests of this slab with Cl, CO and an adatom, a finer k-mesh than the energies' moved an energy of adsorption by up to 0.009 eV (0.6%), a wider cell (where the site was the same) by 0.01 eV (0.7%), and more held layers by 0.06 eV (3.8%), where the percentages are of those energies' mean size.", "method": "Plane-wave PAW DFT in our DFT code. rev-vdW-DF2 made the structures and vibrations, from starts that learned potentials proposed, and r²SCAN+rVV10, optB88-vdW and RPBE are single points on those structures. optB88-vdW is close kin to rev-vdW-DF2, so their agreement shows little, and RPBE has no dispersion, so it binds large fragments too weakly. A star marks what is adsorbed. Each fragment is alone in its cell on a clean face, where a film that grows is crowded and rough. Energies are electronic, with no zero-point energy unless they say so. The slab is Ta27Si60, with its lowest 45 atoms held, in a cell of 1.53 nm² by 25 Å, with a dipole correction. Its k-mesh is 2×2 shifted for structures and 3×3 shifted for energies, which are extrapolated from a Gaussian smearing of 0.2 eV. Each energy had a search for lower electronic states. rev-vdW-DF2's also tested for a magnet, and the other methods have spin only where it found one. Wavenumbers are with the slab held still, so by the reduced mass the stretch of a bond to one of its atoms is too low, by up to about half where that atom is much the lighter. Reactants and products are each at their lowest found, and apart, from runs that aren't among those timed here. Atoms count as bonded within 1.22 times the sum of their covalent radii plus 0.1 Å, and hollows of different stacking aren't told apart.", "search": "The learned potential PET-MAD began 18 scans and 40 guesses with the bonds half made, and refined the lowest, which it also tried at 24 other places. Another learned potential climbed from 32 copies of the lowest tops. DFT tried 3 of the lowest paths, and a lower one may exist. Moves between sites and conformers are taken to be faster than the step. One calculator jumped between all these structures, which is the likely cause of any warning on its trajectory's energy.", "known_errors": ["Against 15 barriers of small molecules on Ru, Rh, Ir and NiAl, derived from measurements (three are those of functionals that match molecular beams, one of them RPBE), the mean absolute error was 0.41 eV (46% of the mean size) in rev-vdW-DF2, 0.50 (55%) in r²SCAN+rVV10, 0.35 (39%) in optB88-vdW and 0.16 (18%) in RPBE. On average rev-vdW-DF2 put the 7 from the gas 0.56 eV (77%) too low, the 5 splittings on the surface 0.29 eV (31%) too low and the 3 recombinations 0.28 eV (22%) too high. In rev-vdW-DF2, 29 differences between them of over 0.2 eV (0.87 on average) were 58% off, and 86% had the right sign. So rev-vdW-DF2 missed our pass mark (0.2 eV and 25%, with differences under 50% off and 85% right in sign). RPBE met it. Trends between faces are barely tested. No measured case had a halogen, a precursor or a large ligand, or was on Mo or a silicide.", "A random 162 steps were searched again on PET-MAD alone, about three times as hard and from another seed. In rev-vdW-DF2 its top was over 0.1 eV lower (about 14% of a typical barrier) in 24, and that much higher in 11. Only 10 of the lower ones were converged saddles that lead to the products, and those were at most 0.5 eV lower.", "As a test of the program alone, VASP made r²SCAN+rVV10 single points on the same structures for 1099 steps of smaller fragments without spin. Its barriers differed from our DFT code's by a mean 0.004 eV (0.6% of their mean size), and by at most 0.03."], "outcome": "The top is a saddle that was converged on DFT's forces, with a negative curvature along its mode. DFT relaxations from its two sides gave the structures before and after it. Those could stop at 0.05 eV/Å, so either may be a shelf and no true minimum.", "top_above_the_reactants_eV": {"rev-vdW-DF2": 0.81, "r²SCAN+rVV10": 0.83, "optB88-vdW": 0.8, "RPBE": 0.87, "range": "0.07 eV, 8% of their mean size (0.03 eV without RPBE)"}, "reaction_energy_eV": {"rev-vdW-DF2": -0.04, "r²SCAN+rVV10": -0.12, "optB88-vdW": -0.1, "RPBE": -0.15, "range": "0.11 eV, 107% of their mean size (0.08 eV without RPBE)", "signs": "agree"}, "rates": {"about": "By transition-state theory, at kT/h over the highest in free energy of the top and the two sides, with no tunnelling, diffusion or count of equivalent paths. Where two fragments meet, a constant is per site, and is to be multiplied by both coverages. The adsorbate's atoms vibrate harmonically on a rigid slab, with imaginary modes and those under 50 cm⁻¹ raised to that, which understates the entropy of what is loosely bound.", "°C": [200, 300, 400], "forward": {"rev-vdW-DF2_zero_point_change_to_the_top_eV": -0.17, "rev-vdW-DF2_prefactor_over_the_top_at_300_°C_per_s": "1.2e+13", "log10_rate_constant_per_s": {"rev-vdW-DF2": [6.1, 7.4, 8.3], "r²SCAN+rVV10": [5.9, 7.2, 8.1], "optB88-vdW": [6.2, 7.5, 8.4], "RPBE": [5.5, 6.9, 7.9], "range": [0.7, 0.6, 0.5], "range_without_RPBE": [0.3, 0.3, 0.3]}}, "backward": {"rev-vdW-DF2_zero_point_change_to_the_top_eV": -0.04, "rev-vdW-DF2_prefactor_over_the_top_at_300_°C_per_s": "9.1e+12", "log10_rate_constant_per_s": {"rev-vdW-DF2": [4.3, 5.8, 6.9], "r²SCAN+rVV10": [3.2, 5.0, 6.2], "optB88-vdW": [3.7, 5.4, 6.6], "RPBE": [2.4, 4.3, 5.7], "range": [1.9, 1.5, 1.2], "range_without_RPBE": [1.1, 0.8, 0.7]}}}, "in_rev-vdW-DF2": {"apart": {"CHCHCHCHCH*": "C to 1 Si and 1 Ta (×2); C to 1 Ta (×3)", "CHCHCHCCH*": "C to 1 Si and 1 Ta (×3)", "H*": "H to 1 Si and 1 Ta"}, "along_the_path": {"before": {"eV_against_the_top_on_the_structures_mesh": -0.76, "parting_C3–H4_Å": 1.1, "bonded": "C to 1 Si and 2 Ta; C to 1 Ta (×3); C to 1 Si and 1 Ta"}, "top": {"eV_against_the_top_on_the_structures_mesh": 0.0, "parting_C3–H4_Å": 1.62, "bonded": "C to 1 Si and 2 Ta; C to 1 Ta (×2); H to 1 Si and 1 Ta; C to 1 Si and 1 Ta"}, "after": {"eV_against_the_top_on_the_structures_mesh": -0.42, "parting_C3–H4_Å": 2.47, "bonded": "C to 1 Si and 2 Ta; C to 1 Ta (×2); H to 1 Si and 1 Ta; C to 1 Si and 1 Ta"}}, "at_the_top": {"bonds_to_the_slab_Å": {"C1–Si(s)": [1.95], "C1–Ta(s)": [2.41, 2.44], "C3–Ta(s)": [2.15], "H4–Ta(s)": [1.86], "H4–Si(s)": [1.88], "C7–Ta(s)": [2.58], "C9–Si(s)": [1.85], "C9–Ta(s)": [2.4]}, "own_bonds_Å": {"C1–C3": 1.45, "C3–C5": 1.36, "C5–C7": 1.45, "C7–C9": 1.41}, "bader_charge_e": -2.42, "bader_charges_e": {"C1": -0.98, "C3": -0.34, "C5": -0.02, "C7": -0.13, "C9": -0.9}, "work_function_eV": {"clean": 4.94, "with_it": 4.47}, "d_band_centre_of_the_bonded_atoms_when_clean_eV": 0.6, "largest_move_of_a_slab_atom_Å": 1.0, "wavenumbers_cm-1": "809i 150 189 269 319 343 393 442 458 483 542 693 727 742 784 807 905 918 1016 1051 1155 1256 1296 1399 1515 1586 2923 3017 3033 3050", "structure_Å": "C1 0.00 0.00 0.32; H2 -0.26 0.81 1.03; C3 1.19 -0.75 0.70; H4 2.59 0.06 0.61; C5 1.47 -1.73 1.60; H6 0.67 -2.12 2.24; C7 2.78 -2.31 1.78; H8 2.83 -3.12 2.52; C9 4.01 -1.79 1.33; H10 4.90 -2.24 1.78; Ta(s) -1.05 1.10 -1.55; Ta(s) 1.96 0.05 -1.14; Si(s) -1.39 -1.29 -0.11; Si(s) 4.33 -0.44 0.10; Ta(s) 3.31 -2.94 -0.66"}}, "notes_on_the_results": {"doubts": ["The top moves an atom of the slab by 1.0 Å, so it doesn't simply lie on the face as that was cut."]}, "run_times": ["a search for a fragment's poses with the learned potential PET-MAD (97 atoms): 650 s on 16 vCPUs (AMD EPYC).", "a search for a step's saddles with the learned potential PET-MAD (97 atoms): 1,358 s on 16 vCPUs (AMD EPYC).", "rev-vdW-DF2 search for a saddle and its ends in our DFT code, with the learned potential PET-MAD choosing the steps, 2 runs (97 atoms): 936 to 1,195 s each on 16 vCPUs (AMD EPYC, Intel Xeon).", "rev-vdW-DF2 relaxation of a slab in our DFT code (87 atoms): 36 s on 16 vCPUs (AMD EPYC).", "rev-vdW-DF2 single point on a slab in our DFT code, with a search for lower electronic states, 3 runs (87 to 97 atoms): 24 to 1,200 s each on 16 vCPUs (AMD EPYC, Intel Xeon).", "r²SCAN+rVV10 single point on a slab in our DFT code, with a search for lower electronic states, 2 runs (87 to 97 atoms): 135 to 200 s each on 16 vCPUs (AMD EPYC).", "optB88-vdW single point on a slab in our DFT code, with a search for lower electronic states, 2 runs (87 to 97 atoms): 43 to 99 s each on 16 vCPUs (AMD EPYC, Intel Xeon).", "RPBE single point on a slab in our DFT code, with a search for lower electronic states, 2 runs (87 to 97 atoms): 48 to 196 s each on 16 vCPUs (AMD EPYC, Intel Xeon).", "searches for saddles and their ends with a learned potential, and not DFT (97 atoms): 22 s on one shared H100.", "rev-vdW-DF2 force constants of an adsorbate by finite differences in our DFT code, 2 runs (97 atoms): 694 to 1,353 s each on 16 vCPUs (AMD EPYC, Intel Xeon)."]}